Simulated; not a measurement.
{"formula": "Cs4Ag3F10", "space_group": "I4/mmm", "property": "band gap", "method": {"name": "HSE06, without phonons or spin–orbit coupling", "program": "dft", "known_error": "In our tests HSE06 left no gap in two magnets that are measured to have one of about 1 eV or more."}, "notes": ["The calculation keeps the crystal's symmetry, so it could miss a gap that needs orbitals or charges to order, or atoms to pair.", "The remaining notes are on the crystal's structure and ground state.", "Without a U, r²SCAN can turn an insulating oxide or halide with moments into a metal.", "r²SCAN can give a metal moments that are too large, or that the real one lacks, and can choose the wrong order."], "caution": "The crystal's structure or ground state is in some doubt; see the notes after the results.", "values": {"band_gap_eV": 0.0, "sizes_of_the_largest_moments_within_atomic_spheres_μB": {"Ag": 0.64, "F": 0.13}}, "structure": {"cell": {"a": 4.452, "c": 32.085}, "sites": [["Cs", "4e", 0, 0, 0.298], ["Cs", "4e", 0, 0, 0.4322], ["Ag", "2a", 0, 0, 0], ["Ag", "4e", 0, 0, 0.1366], ["F", "4c", 0, 0.5, 0], ["F", "4e", 0, 0, 0.0694], ["F", "4e", 0, 0, 0.2041], ["F", "8g", 0, 0.5, 0.1367]], "relaxed_in": "r²SCAN", "starting_structure": "a calculated one from the Alexandria database"}, "ground_state": {"method": "r²SCAN", "program": "dft", "energy_above_hull_meV_per_atom": 12, "band_gap_eV": 0.0, "magnetic_order": "ferromagnetic", "kind_of_order_is_decided_in_this_method": false}, "notes_on_the_results": {"notes": ["Neither spin has a gap at the Fermi level in HSE06.", "HSE06's run for the gap ends with other moments than the ground state's: the net moment per formula unit goes from 1.07 to 1.41 μB, the moment on one Ag goes from 0.14 to 0.45 μB and some moments are opposed to the others.", "The remaining notes are on the crystal's structure and ground state.", "Learned potentials relaxed some other structures of this formula and put them higher, and DFT didn't calculate them, so one may still be lower.", "The magnetic order is undecided, since the lowest states are too close to rank with confidence."]}, "run_times": {"this_property": ["HSE06 single point with band energies (17 atoms, 49 k-points, bands at 4 k-points, spin-polarised): 79 s on 16 vCPUs (Intel Xeon).", "HSE06 single point with band energies (17 atoms, 49 k-points, bands at 4 k-points, spin-polarised): 50 s on 32 vCPUs (Intel Xeon).", "PBEsol+U single point, 2 runs (17 atoms, 25 k-points, spin-polarised): 15 to 16 s each on 4 vCPUs (Intel Xeon).", "PBEsol+U search for the lowest filling of the orbitals (17 atoms, 25 k-points, spin-polarised, light settings): 17 s on 4 vCPUs (Intel Xeon).", "Together these used 51 vCPU-minutes."]}}